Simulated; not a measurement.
{"material": "amorphous Al₀.₈B₀.₂O₁.₅ on monolayer MoS₂", "family": "amorphous insulators on monolayer channels", "design": {"channel": "MoS2", "host": "Al", "guest": "B", "share": 0.2, "nitrogen": 0}, "what": "one periodic stack of amorphous Al₀.₈B₀.₂O₁.₅ and monolayer MoS₂, with two interfaces", "formula": "Al45Mo12B11H8O88S24", "method": "A stack is periodic, with one perfect trigonal prismatic sheet of 12 formula units between the two faces of a film of the insulator. The film was melted and quenched alone by the learned potential PET-MAD, with every mass set to 25 u, and four hydrogens on each face, which extra anions balance (two H₂O in an oxide). Restraints kept it within 21 Å, the anions apart, and each hydrogen on an anion near its face. That potential, with D3's dispersion, laid the sheet on the film and set the stack's height. Then r²SCAN+rVV10 relaxed its atoms for up to about eight steps at Γ, and r²SCAN at one other k-point lined up the sheet and the film's middle by the potentials at their atoms. The insulator's edges are medians over 6 cells of the glass alone, which PET-MAD quenched and r²SCAN relaxed. They are from PBE0 with 1/ε∞ of exact exchange, in one snapshot of PET-MAD's zero-point and 300 K vibrations. The sheet is cut from the 2H crystal, as r²SCAN+rVV10 relaxes that. Its edges are the free sheet's in HSE06, each moved as spin–orbit coupling moves r²SCAN's. The code is our DFT code, but for the crystal, the spin–orbit shifts and the glass's ε∞, which are VASP's.", "check_against_measurements": {"summary": "This method failed its check, against 20 barriers for holes by photoemission on MoS₂ and WS₂ of one or more layers. A change of insulator was 1.31 eV off (root mean square), where 0.5 was allowed and predicting no change gives 1.28. The values were 1.0 eV off, and the worst, one each of TiO₂ and ZnO, 2.5 eV. Three changes of channel on silica were 0.95 eV off, against 0.57. Six conduction edges by internal photoemission were from 0.4 eV too low to 1.4 eV too high. These figures are from before hydrogen was tethered to the anions in the melt. The channel's gap, which the barrier for electrons subtracts, is unchecked, as are the density, the permittivity and the bonds.", "properties": {}}, "caveats": ["The barriers rest on the dipoles of the film's faces, which the potential and the assumed amount of hydrogen set, and the standard errors leave that out. The potential feels no long-range field, and nothing keeps a film unpolarised. So a stack's barriers are for the film's middle, between faces whose own can differ by 2 eV. An insulator that is grown on a sheet may meet it quite differently, and its screening of the sheet's gap isn't included.", "A stack has a gap if r²SCAN gives it over 0.3 eV at its one k-point. The others are averaged in, and the mean is unsound if they are the majority.", "By our own rule, a cell is partly crystallised if its cations' strongest Bragg peak is over half a perfect crystal's. Glassy ones have 0.15 to 0.4 of it, and some lie between.", "The hybrid's gaps of these glasses can miss those of real films by about 2 eV either way. Silica's is 9.9 eV against a measured 8.9 (Afanas'ev and Stesmans, 2000).", "The quick quench leaves defects in some films, such as molecules of water, or silicon with under four anions."], "against_photoemission": "This very pair wasn't compared. In the check's Al₂O₃ on monolayer MoS₂, the insulator's conduction edge over the channel's valence edge is 0.31 eV above one group's measured value, and the barrier for holes is 0.61 eV below one group's measured value. In the check's Al₂O₃ on multilayer MoS₂, the barrier for holes is within 0.1 eV of the median of 2 series of measurements (whose values span 0.0 eV). This design may miss by another amount.", "this_stack": {"electron_barrier_ev": 2.528, "hole_barrier_ev": 3.066, "r2scan_gap_at_one_k_point_ev": 2.112}, "mean_of_all_stacks": {"electron_barrier_ev": 2.609, "hole_barrier_ev": 2.985, "percent_with_a_gap": 100.0}, "partly_crystallised": false, "strongest_bragg_peak_of_the_cations": 0.194, "closest_pair_across_without_hydrogen": {"atoms": "S–O", "angstrom": 2.84}, "hydrogens_on_no_anion": 0, "oxygens_with_two_or_more_hydrogens": 0, "quench_ps": 14.7, "structure_from_learned_potential": {"lattice_angstrom": [[11.0, 0.0, 0.0], [-5.5, 9.526, 0.0], [0.0, 0.0, 24.65]], "sites_fractional": [["Mo", 0.1754, 0.669, 0.0622], ["S", 0.8421, 0.3354, 0.999], ["S", 0.8413, 0.3365, 0.1253], ["Mo", 0.3427, 0.0037, 0.0627], ["S", 0.0094, 0.6705, 0.9992], ["S", 0.008, 0.669, 0.1251], ["Mo", 0.1748, 0.1696, 0.0634], ["S", 0.843, 0.8375, 0.9992], ["S", 0.8416, 0.8359, 0.1258], ["Mo", 0.3431, 0.5022, 0.0625], ["S", 0.0084, 0.1683, 0.9998], ["S", 0.0077, 0.1694, 0.1263], ["Mo", 0.5103, 0.8357, 0.0627], ["S", 0.1751, 0.5005, 0.9997], ["S", 0.1757, 0.5033, 0.1252], ["Mo", 0.5096, 0.3362, 0.0618], ["S", 0.1748, 0.0043, 0.0006], ["S", 0.1754, 0.003, 0.1258], ["Mo", 0.6763, 0.6695, 0.062], ["S", 0.3412, 0.3346, 0.9994], ["S", 0.3439, 0.3369, 0.1257], ["Mo", 0.8418, 0.0024, 0.0628], ["S", 0.5089, 0.6694, 0.9991], ["S", 0.51, 0.6691, 0.1256], ["Mo", 0.6752, 0.1694, 0.0621], ["S", 0.3438, 0.8365, 0.0004], ["S", 0.3426, 0.8349, 0.1251], ["Mo", 0.8418, 0.5023, 0.0618], ["S", 0.5084, 0.1687, 0.9989], ["S", 0.5109, 0.1722, 0.125], ["Mo", 0.0082, 0.8367, 0.0626], ["S", 0.6761, 0.5028, 0.9986], ["S", 0.676, 0.5027, 0.125], ["Mo", 0.0076, 0.3347, 0.0627], ["S", 0.6756, 0.0022, 0.9995], ["S", 0.6754, 0.0036, 0.1256], ["Al", 0.8262, 0.7964, 0.4689], ["O", 0.5499, 0.9446, 0.6125], ["O", 0.4069, 0.7357, 0.2684], ["O", 0.0332, 0.3873, 0.6907], ["Al", 0.5441, 0.8459, 0.3092], ["O", 0.5195, 0.168, 0.4052], ["Al", 0.9985, 0.7473, 0.2825], ["Al", 0.9318, 0.0186, 0.7777], ["Al", 0.1084, 0.0734, 0.4692], ["O", 0.2158, 0.2628, 0.591], ["B", 0.8017, 0.8231, 0.8515], ["Al", 0.0186, 0.1826, 0.3772], ["Al", 0.5102, 0.427, 0.7279], ["Al", 0.2901, 0.8387, 0.8669], ["Al", 0.0109, 0.3655, 0.7675], ["O", 0.1946, 0.2339, 0.2558], ["O", 0.5977, 0.6129, 0.5897], ["O", 0.6277, 0.3582, 0.7515], ["O", 0.6656, 0.4702, 0.3651], ["Al", 0.8417, 0.7062, 0.7136], ["O", 0.7352, 0.4643, 0.5724], ["Al", 0.1338, 0.7509, 0.5754], ["O", 0.8253, 0.3308, 0.7532], ["O", 0.3484, 0.9179, 0.4221], ["O", 0.5574, 0.7775, 0.7768], ["B", 0.7864, 0.0898, 0.4397], ["O", 0.0053, 0.0609, 0.5244], ["Al", 0.1296, 0.5188, 0.6379], ["Al", 0.7175, 0.9939, 0.6346], ["O", 0.1748, 0.3727, 0.7954], ["O", 0.8306, 0.6218, 0.268], ["B", 0.7176, 0.713, 0.6188], ["O", 0.6494, 0.612, 0.7243], ["O", 0.1086, 0.0389, 0.7839], ["O", 0.1555, 0.214, 0.4255], ["O", 0.0042, 0.339, 0.4018], ["Al", 0.5194, 0.9966, 0.3882], ["Al", 0.7486, 0.4631, 0.3035], ["O", 0.3066, 0.8066, 0.5974], ["O", 0.4569, 0.0545, 0.5251], ["O", 0.1794, 0.7901, 0.509], ["O", 0.4429, 0.8406, 0.8451], ["O", 0.8381, 0.9579, 0.838], ["O", 0.3698, 0.0114, 0.2298], ["B", 0.1432, 0.3189, 0.2686], ["O", 0.1795, 0.6041, 0.4328], ["Al", 0.5185, 0.7241, 0.8436], ["Al", 0.5815, 0.2247, 0.8091], ["Al", 0.4474, 0.5821, 0.6334], ["O", 0.7065, 0.8731, 0.2908], ["O", 0.6407, 0.0233, 0.4428], ["B", 0.7618, 0.3999, 0.7322], ["O", 0.6998, 0.3118, 0.861], ["O", 0.0151, 0.3081, 0.6051], ["O", 0.8129, 0.1841, 0.6634], ["Al", 0.5007, 0.2888, 0.3602], ["O", 0.203, 0.6641, 0.6808], ["Al", 0.3823, 0.8062, 0.6628], ["Al", 0.2918, 0.1704, 0.7748], ["O", 0.0453, 0.2738, 0.3123], ["O", 0.4335, 0.3668, 0.4085], ["O", 0.4741, 0.7122, 0.6772], ["O", 0.9195, 0.4584, 0.49], ["B", 0.3129, 0.4392, 0.8062], ["B", 0.1175, 0.9746, 0.6237], ["O", 0.6574, 0.6987, 0.4344], ["O", 0.7178, 0.826, 0.6394], ["Al", 0.1628, 0.5212, 0.8422], ["Al", 0.4018, 0.075, 0.4577], ["O", 0.4252, 0.4337, 0.6659], ["Al", 0.6029, 0.5175, 0.4212], ["O", 0.5361, 0.0115, 0.317], ["B", 0.8526, 0.0381, 0.521], ["Al", 0.1727, 0.7263, 0.7443], ["O", 0.6126, 0.0933, 0.7809], ["O", 0.4454, 0.7945, 0.4957], ["O", 0.9866, 0.92, 0.43], ["Al", 0.0397, 0.4268, 0.4636], ["O", 0.3432, 0.1351, 0.3221], ["O", 0.1184, 0.5645, 0.7793], ["B", 0.947, 0.2864, 0.6533], ["O", 0.2757, 0.107, 0.4915], ["O", 0.6673, 0.7324, 0.871], ["Al", 0.0273, 0.1439, 0.5913], ["O", 0.8798, 0.4253, 0.3108], ["Al", 0.8529, 0.5461, 0.6237], ["Al", 0.5911, 0.827, 0.4479], ["O", 0.8418, 0.8634, 0.7354], ["Al", 0.3022, 0.3854, 0.4454], ["O", 0.3212, 0.5163, 0.3986], ["Al", 0.3613, 0.1248, 0.5565], ["O", 0.1646, 0.3965, 0.4948], ["B", 0.0134, 0.9162, 0.3732], ["O", 0.0127, 0.7507, 0.7377], ["O", 0.2852, 0.5375, 0.6014], ["Al", 0.4722, 0.1115, 0.2835], ["O", 0.8214, 0.5007, 0.6934], ["O", 0.0532, 0.0419, 0.346], ["O", 0.8592, 0.1477, 0.4871], ["O", 0.9241, 0.1693, 0.7602], ["O", 0.1744, 0.5632, 0.3398], ["O", 0.8997, 0.7805, 0.8414], ["O", 0.2653, 0.0653, 0.6168], ["O", 0.3521, 0.5536, 0.8423], ["Al", 0.2595, 0.4116, 0.5517], ["O", 0.8761, 0.702, 0.507], ["O", 0.0194, 0.5744, 0.602], ["O", 0.4648, 0.2905, 0.5848], ["O", 0.0422, 0.0347, 0.6407], ["O", 0.01, 0.8057, 0.3505], ["O", 0.4034, 0.1543, 0.8188], ["O", 0.1912, 0.8274, 0.8096], ["O", 0.1432, 0.7162, 0.2599], ["O", 0.5133, 0.8222, 0.3823], ["O", 0.3033, 0.9703, 0.9073], ["O", 0.3601, 0.2188, 0.71], ["Al", 0.5658, 0.4501, 0.5473], ["O", 0.5882, 0.2932, 0.2933], ["Al", 0.336, 0.2531, 0.6408], ["O", 0.1919, 0.6562, 0.8912], ["O", 0.9885, 0.3732, 0.8476], ["Al", 0.4515, 0.9015, 0.5531], ["B", 0.2344, 0.5642, 0.3896], ["Al", 0.8169, 0.5238, 0.5069], ["Al", 0.2363, 0.6145, 0.2715], ["Al", 0.2808, 0.7676, 0.4633], ["Al", 0.5054, 0.9081, 0.7747], ["O", 0.8351, 0.0528, 0.5784], ["O", 0.367, 0.869, 0.7293], ["Al", 0.759, 0.1394, 0.7362], ["Al", 0.0473, 0.8517, 0.7998], ["O", 0.0871, 0.9285, 0.2537], ["O", 0.6701, 0.9655, 0.7083], ["Al", 0.181, 0.0925, 0.2921], ["O", 0.3969, 0.3913, 0.7868], ["O", 0.6436, 0.4595, 0.4817], ["O", 0.7567, 0.8991, 0.4968], ["O", 0.8184, 0.6856, 0.6384], ["Al", 0.0037, 0.4027, 0.3372], ["O", 0.4073, 0.442, 0.5125], ["O", 0.0681, 0.8421, 0.6093], ["O", 0.1764, 0.4447, 0.2462], ["Al", 0.6486, 0.7876, 0.7167], ["O", 0.8426, 0.0704, 0.3945], ["H", 0.1183, 0.9403, 0.2162], ["H", 0.4086, 0.9762, 0.2033], ["H", 0.2207, 0.8094, 0.2496], ["H", 0.7129, 0.8043, 0.2689], ["H", 0.1217, 0.6347, 0.919], ["H", 0.9006, 0.3665, 0.8595], ["H", 0.6743, 0.3501, 0.891], ["H", 0.3329, 0.0543, 0.8855]]}, "structure_after_r2scan": {"lattice_angstrom": [[11.0, 0.0, 0.0], [-5.5, 9.526, 0.0], [0.0, 0.0, 24.65]], "sites_fractional": [["Mo", 0.1724, 0.6673, 0.0622], ["S", 0.8398, 0.3343, 0.9989], ["S", 0.8383, 0.3345, 0.1259], ["Mo", 0.3396, 0.002, 0.0625], ["S", 0.006, 0.6681, 0.9987], ["S", 0.0054, 0.6675, 0.1255], ["Mo", 0.1722, 0.1689, 0.0635], ["S", 0.8398, 0.8355, 0.9988], ["S", 0.8389, 0.834, 0.1259], ["Mo", 0.3399, 0.5017, 0.0627], ["S", 0.0063, 0.168, 0.9995], ["S", 0.0051, 0.168, 0.1267], ["Mo", 0.5071, 0.8342, 0.0626], ["S", 0.1721, 0.4991, 0.9995], ["S", 0.1728, 0.5021, 0.1255], ["Mo", 0.5063, 0.3351, 0.0621], ["S", 0.1723, 0.0035, 0.0001], ["S", 0.1726, 0.001, 0.1259], ["Mo", 0.673, 0.668, 0.062], ["S", 0.3383, 0.3342, 0.9993], ["S", 0.3408, 0.336, 0.1262], ["Mo", 0.8395, 0.0013, 0.0627], ["S", 0.5057, 0.6677, 0.9987], ["S", 0.5072, 0.668, 0.126], ["Mo", 0.6727, 0.168, 0.062], ["S", 0.3406, 0.8349, 1.0], ["S", 0.3395, 0.8334, 0.1252], ["Mo", 0.8389, 0.5008, 0.0621], ["S", 0.5056, 0.1677, 0.9987], ["S", 0.5074, 0.1697, 0.1251], ["Mo", 0.0057, 0.8351, 0.0624], ["S", 0.6727, 0.5011, 0.9985], ["S", 0.6728, 0.5014, 0.1255], ["Mo", 0.0054, 0.3341, 0.0629], ["S", 0.6732, 0.001, 0.9989], ["S", 0.6727, 0.0016, 0.1259], ["Al", 0.8269, 0.7953, 0.4693], ["O", 0.5503, 0.9455, 0.6133], ["O", 0.4085, 0.7358, 0.2682], ["O", 0.0342, 0.3887, 0.6908], ["Al", 0.5453, 0.8434, 0.3097], ["O", 0.5208, 0.1669, 0.405], ["Al", 0.9992, 0.7454, 0.2829], ["Al", 0.9319, 0.0201, 0.7779], ["Al", 0.1096, 0.0733, 0.4694], ["O", 0.2161, 0.2649, 0.591], ["B", 0.8022, 0.8249, 0.8515], ["Al", 0.0197, 0.1816, 0.3769], ["Al", 0.5109, 0.4293, 0.7276], ["Al", 0.2931, 0.8428, 0.8662], ["Al", 0.012, 0.3679, 0.7679], ["O", 0.1966, 0.2323, 0.2556], ["O", 0.5982, 0.615, 0.5894], ["O", 0.6269, 0.3587, 0.7513], ["O", 0.6671, 0.4695, 0.3649], ["Al", 0.8427, 0.7086, 0.7134], ["O", 0.7355, 0.4654, 0.5726], ["Al", 0.1342, 0.7523, 0.5749], ["O", 0.8259, 0.3329, 0.7531], ["O", 0.3496, 0.9173, 0.4222], ["O", 0.5573, 0.7762, 0.777], ["B", 0.7876, 0.089, 0.4398], ["O", 0.0065, 0.0613, 0.5246], ["Al", 0.1301, 0.5206, 0.6379], ["Al", 0.7179, 0.9947, 0.6352], ["O", 0.175, 0.3738, 0.7962], ["O", 0.8314, 0.6201, 0.268], ["B", 0.7184, 0.7149, 0.6186], ["O", 0.6506, 0.6136, 0.7238], ["O", 0.1084, 0.0404, 0.784], ["O", 0.1561, 0.2134, 0.4255], ["O", 0.0053, 0.3384, 0.4013], ["Al", 0.5204, 0.9953, 0.3881], ["Al", 0.7495, 0.461, 0.3032], ["O", 0.3068, 0.8089, 0.5973], ["O", 0.4579, 0.0543, 0.5251], ["O", 0.1779, 0.7874, 0.5084], ["O", 0.4452, 0.8434, 0.8446], ["O", 0.8382, 0.9599, 0.8381], ["O", 0.3691, 0.0066, 0.2308], ["B", 0.1457, 0.3178, 0.2684], ["O", 0.181, 0.6034, 0.4324], ["Al", 0.5193, 0.7265, 0.8441], ["Al", 0.5803, 0.2258, 0.8091], ["Al", 0.4477, 0.5843, 0.6332], ["O", 0.7073, 0.8656, 0.294], ["O", 0.6419, 0.0224, 0.4427], ["B", 0.7612, 0.4008, 0.7321], ["O", 0.6991, 0.3153, 0.8604], ["O", 0.0148, 0.3087, 0.605], ["O", 0.8142, 0.1835, 0.664], ["Al", 0.5023, 0.2879, 0.3602], ["O", 0.203, 0.6658, 0.6806], ["Al", 0.3823, 0.8076, 0.6626], ["Al", 0.2909, 0.1723, 0.7746], ["O", 0.0481, 0.2729, 0.3122], ["O", 0.4345, 0.3654, 0.4084], ["O", 0.4737, 0.7134, 0.6773], ["O", 0.9181, 0.4559, 0.489], ["B", 0.3136, 0.4415, 0.8065], ["B", 0.1177, 0.9763, 0.6235], ["O", 0.6579, 0.6979, 0.4346], ["O", 0.718, 0.8274, 0.6399], ["Al", 0.163, 0.5231, 0.8425], ["Al", 0.4031, 0.0746, 0.4576], ["O", 0.4266, 0.4358, 0.6654], ["Al", 0.6037, 0.5167, 0.4208], ["O", 0.539, 0.0103, 0.317], ["B", 0.8532, 0.0375, 0.5213], ["Al", 0.1745, 0.7281, 0.7444], ["O", 0.6133, 0.0954, 0.7813], ["O", 0.4457, 0.7943, 0.4961], ["O", 0.9872, 0.9195, 0.4302], ["Al", 0.0397, 0.4263, 0.4629], ["O", 0.3441, 0.1334, 0.3222], ["O", 0.1207, 0.5665, 0.7791], ["B", 0.9479, 0.2871, 0.6535], ["O", 0.2772, 0.1071, 0.4914], ["O", 0.6681, 0.7337, 0.8711], ["Al", 0.0279, 0.145, 0.5913], ["O", 0.8814, 0.4231, 0.3097], ["Al", 0.8533, 0.5477, 0.6237], ["Al", 0.5915, 0.8256, 0.4481], ["O", 0.8423, 0.8654, 0.7356], ["Al", 0.3032, 0.3846, 0.4452], ["O", 0.3226, 0.5149, 0.3982], ["Al", 0.3631, 0.1253, 0.5566], ["O", 0.1642, 0.3959, 0.4943], ["B", 0.0142, 0.9151, 0.3733], ["O", 0.0132, 0.752, 0.7374], ["O", 0.285, 0.5387, 0.6011], ["Al", 0.4733, 0.1094, 0.2837], ["O", 0.8203, 0.5016, 0.6932], ["O", 0.055, 0.0408, 0.346], ["O", 0.8599, 0.1471, 0.4873], ["O", 0.9247, 0.1713, 0.7606], ["O", 0.1763, 0.5622, 0.3393], ["O", 0.9012, 0.7832, 0.8412], ["O", 0.2657, 0.067, 0.6167], ["O", 0.3527, 0.5561, 0.8424], ["Al", 0.2593, 0.4126, 0.5512], ["O", 0.8775, 0.7014, 0.5073], ["O", 0.0198, 0.5761, 0.6018], ["O", 0.4656, 0.2915, 0.5846], ["O", 0.0428, 0.0366, 0.6411], ["O", 0.0103, 0.8038, 0.3509], ["O", 0.4024, 0.1557, 0.8182], ["O", 0.1927, 0.8299, 0.809], ["O", 0.1451, 0.716, 0.2603], ["O", 0.5125, 0.8203, 0.3826], ["O", 0.3061, 0.9739, 0.9068], ["O", 0.3581, 0.2197, 0.7097], ["Al", 0.5663, 0.451, 0.5471], ["O", 0.5895, 0.291, 0.2932], ["Al", 0.3366, 0.255, 0.6406], ["O", 0.1926, 0.6598, 0.8907], ["O", 0.9882, 0.3761, 0.8476], ["Al", 0.4532, 0.9021, 0.5536], ["B", 0.2365, 0.5637, 0.3892], ["Al", 0.8174, 0.5228, 0.5069], ["Al", 0.2377, 0.6141, 0.271], ["Al", 0.2809, 0.7666, 0.4632], ["Al", 0.5092, 0.9098, 0.7737], ["O", 0.835, 0.0529, 0.5786], ["O", 0.369, 0.8705, 0.7291], ["Al", 0.7597, 0.1414, 0.7369], ["Al", 0.0485, 0.8534, 0.7995], ["O", 0.0876, 0.9265, 0.254], ["O", 0.6684, 0.9661, 0.7096], ["Al", 0.1821, 0.0906, 0.2919], ["O", 0.3973, 0.3935, 0.7864], ["O", 0.6442, 0.4598, 0.4816], ["O", 0.7577, 0.8982, 0.4971], ["O", 0.8192, 0.6877, 0.6382], ["Al", 0.0057, 0.4017, 0.3365], ["O", 0.4074, 0.442, 0.5123], ["O", 0.0685, 0.8441, 0.6085], ["O", 0.178, 0.4437, 0.2462], ["Al", 0.6485, 0.7875, 0.717], ["O", 0.8447, 0.0694, 0.3948], ["H", 0.1202, 0.9377, 0.2166], ["H", 0.4044, 0.9641, 0.206], ["H", 0.2233, 0.8102, 0.2513], ["H", 0.7133, 0.7986, 0.2709], ["H", 0.1189, 0.6396, 0.9168], ["H", 0.9002, 0.3688, 0.8596], ["H", 0.6746, 0.357, 0.8895], ["H", 0.3326, 0.0571, 0.8849]]}, "definitions": "The barrier for holes is the channel's valence edge less the insulator's, and that for electrons is the insulator's conduction edge less the channel's. By our own rule, the glass's valence edge passes over one filled level for every 20 anions, which in oxides usually puts it 0.2 to 0.7 eV under the highest, and with nitrogen can put it further. Its conduction edge passes over up to as many empty levels that are spread over fewer than ten atoms.", "run_times": ["r²SCAN and HSE06 on the channel in our DFT code, 2 runs (3 to 12 atoms): 8 to 30 s each on 16 vCPUs (AMD EPYC, Intel Xeon).", "melt, quench and vibrations of the glass with PET-MAD, 6 runs (125 atoms): 2,218 to 2,417 s each on 4 vCPUs (AMD EPYC).", "r²SCAN relaxation of the glass in our DFT code, 6 runs (125 atoms): 104 to 280 s each on 16 vCPUs (AMD EPYC).", "levels of the glass in our DFT code, once with HSE06 and twice with dielectric-dependent PBE0, 6 runs (125 atoms): 142 to 406 s each on 16 vCPUs (AMD EPYC, Intel Xeon).", "melt and quench of the film with PET-MAD, 16 runs (152 atoms): 932 to 2,640 s each on 4 vCPUs (AMD EPYC, Intel Xeon).", "relaxation of the sheet on the film with PET-MAD and D3, 16 runs (188 atoms): 267 to 714 s each on 4 vCPUs (AMD EPYC, Intel Xeon).", "r²SCAN+rVV10 relaxation of the stack in our DFT code, 16 runs (188 atoms): 43 to 129 s each on 16 vCPUs (AMD EPYC, Intel Xeon)."]}